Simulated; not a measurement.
{"formula": "MoPd4Pt3", "space_group": "Pmmn", "property": "optical response and colour of a metal", "method": {"name": "r²SCAN", "program": "dft", "known_error": "In our tests on 21 metals, its reflectance near 633 nm missed the measured one by 4 percentage points in the median, but by 19 to 28 in copper, TiN and AuAl₂, and in an earlier test by 38 in VN."}, "notes": ["The spectrum is that of independent particles, without local fields or spin–orbit coupling. The free electrons' damping isn't calculated, but taken as 0.1 eV. The transitions between bands are smeared by 0.1 eV, and their lifetimes, which would smooth peaks and dips, are left out.", "A reflectance is a flat surface's at normal incidence, and the colour is that of its mirror reflection in daylight. They and ε are means over polarisations. The film is free-standing and has that mean ε, and the sunlight is AM1.5G. The sphere is far smaller than the wavelength, and a value for a range is a mean over photon energy.", "The lowest plasmon is taken as the first energy at which ε₁ rises through zero with an ε₂ under 2, or under 5 if that zero is sharp."], "structure": {"origin_choice": 2, "cell": {"a": 3.919, "b": 7.882, "c": 7.784}, "sites": [["Mo", "2a", 0.25, 0.25, 0.1193], ["Pd", "2a", 0.25, 0.25, 0.6243], ["Pd", "2b", 0.25, 0.75, 0.6314], ["Pd", "4e", 0.25, 0.0018, 0.3723], ["Pt", "2b", 0.25, 0.75, 0.1212], ["Pt", "4e", 0.25, 0.5048, 0.8761]], "relaxed_in": "r²SCAN", "starting_structure": "a calculated one from the Alexandria database"}, "values": {"unscreened_plasma_energy_of_free_electrons_eV": 3.31, "least_unscreened_plasma_energy_over_polarisations_eV": 3.08, "polarisation_of_plasmon_and_onset": "along a", "lowest_plasmon_eV": null, "interband_onset_eV": null, "reflectance_percent": {"450 nm": 72, "550 nm": 74, "633 nm": 75, "650 nm": 75}, "permittivity_at_633_nm": {"ε1": -23, "ε2": 40}, "interband_ε2": {"0.5 eV": 124, "0.75 eV": 103, "1 eV": 82, "1.25 eV": 73, "1.5 eV": 71, "2 eV": 38, "3 eV": 16, "5 eV": 5.1}, "plasmonic_quality_−ε1/ε2_at_633_nm": 0.59, "colour_CIELAB": {"L*": 89, "a*": 0, "b*": 2, "C*": 2}, "sunlight_absorbed_by_an_opaque_piece_percent": 26, "daylight_through_a_10_nm_film_percent": 11, "width_of_hyperbolic_range_eV": 0.0, "absorption_of_a_small_sphere_in_water_um2_per_um3": {"400 to 700 nm": 8.3, "700 to 1350 nm": 2.0}, "mean_interband_ε2_from_800_to_2500_nm": 87}, "ground_state": {"method": "r²SCAN", "program": "dft", "energy_above_hull_meV_per_atom": 6, "magnetic_order": "none"}, "notes_on_the_results": {"notes": ["The free electrons' plasma energy is 3.31 eV (3.5 along a, 3.3 along b and 3.1 along c). The plasmon is given for light polarised along a, where the crystal conducts best. That polarisation's ε₁ first rises through zero at 0.54 eV, but with an ε₂ of 110 that is too damped to count as a plasmon. That polarisation has no plasmon up to 24 eV.", "For light polarised along a, the ε₂ of the transitions between bands is already over 1 at 0.3 eV, the lowest energy that is looked at, so no onset is given.", "The absorption of a small sphere of it in water has no strong, clear peak between 0.5 and 5 eV, but rises to 101 μm² per μm³ by 5 eV. The sphere's plasmon needs ε₁ near −3.5 and a small ε₂.", "From 0.70 eV to 1.23 eV, ε₁ is negative for one polarisation and positive for another. But to count as hyperbolic it has to be larger in size than ε₂ in both, and no such range is 0.05 eV wide. Within that stretch it comes nearest at 0.83 eV, where ε is 12 + 94i along a, −14 + 105i along b and 6.6 + 95i along c."]}, "run_times": {"this_property": ["r²SCAN single point with independent-particle optics (16 atoms, 270 k-points, 135-point k-mesh for the optics, 296 bands, k·p interpolation between the k-points): 1.7 min on 16 vCPUs (Intel Xeon)."]}}